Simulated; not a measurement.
{"formula": "Sr2NiNbO6", "space_group": "C2/m", "property": "band gap", "method": {"name": "HSE06, without phonons or spin–orbit coupling", "program": "The DFT code, with its own PAW data", "known_error": "In our tests on 44 magnetic insulators of 3d metals, HSE06 missed the measured gap, mostly an edge of absorption, by 0.7 eV on average, and was usually too wide."}, "notes": ["HSE06 can hold up moments and open a false gap in a compound that is really a metal, as many with one d electron or a mixed valence are.", "The remaining notes are on the crystal's structure and ground state.", "r²SCAN+U can choose the wrong magnetic order, or give one to a crystal that really has none."], "caution": "The crystal's structure or ground state is in some doubt; see the notes after the results.", "structure": {"cell": {"a": 9.603, "b": 5.55, "c": 5.568, "beta": 125.43}, "sites": [["Sr", "4i", 0.2503, 0, 0.7509], ["Ni", "2a", 0, 0, 0], ["Nb", "2d", 0, 0.5, 0.5], ["O", "4i", 0.2491, 0, 0.2801], ["O", "8j", 0.0157, 0.2497, 0.7658]], "relaxed_in": "r²SCAN+U (U = 2.4 eV on Ni)", "starting_structure": "a calculated one from the Alexandria database"}, "values": {"band_gap_eV": 0.2, "gap_type": null, "least_direct_gap_eV": null, "sizes_of_the_largest_moments_within_atomic_spheres_μB": {"Ni": 0.95}}, "ground_state": {"method": "r²SCAN+U", "program": "dft", "energy_above_hull_meV_per_atom": 9, "band_gap_eV": 0.0, "magnetic_order": "ferromagnetic", "kind_of_order_is_decided_in_this_method": false}, "notes_on_the_results": {"notes": ["By itself the majority spin has a gap of 0.20 eV, and the minority spin one of 2.61.", "The band edges were sought over the whole zone, but the least direct gap wasn't.", "HSE06's state is the lowest that the DFT code found in a search among other orbitals, spin states and valences, in the ground state's cell and magnetic order.", "It lies 8.6 meV per atom below the state that HSE06 reaches without a search, which has no gap.", "The search can miss a lower state, and doesn't try orders of the charges or orbitals that need a larger cell.", "The gap is from a k-mesh of 125 points, and changes by under 1% on one of 343.", "The remaining notes are on the crystal's structure and ground state.", "The crystal's relaxation began in space group P2_1/c with 20 atoms in the primitive cell, and ended within 0.03 Å of the higher symmetry of space group C2/m.", "The magnetic order is undecided, since the lowest states are too close to rank with confidence.", "The crystal comes out as a metal with its U, which suits insulators: a U favours moments, and an order of charges or orbitals that would open a gap can be missed."]}, "run_times": {"this_property": ["HSE06 single point (10 atoms, 5×5×5 k-mesh, spin-polarised): 30 s on 16 vCPUs (Intel Xeon).", "HSE06 search for a lower state of the electrons (10 atoms, 5×5×5 k-mesh, spin-polarised): 13 min on 16 vCPUs (Intel Xeon).", "HSE06 single point with a search for the band edges (10 atoms, 5×5×5 k-mesh, spin-polarised): 30 s on 16 vCPUs (Intel Xeon).", "HSE06 single point with a search for the band edges, on a denser k-mesh (10 atoms, 7×7×7 k-mesh, spin-polarised): 70 s on 16 vCPUs (Intel Xeon).", "Together these used 4.2 vCPU-hours."]}}